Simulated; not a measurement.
{"material": "amorphous Hf₀.₇B₀.₃O₁.₈₅ on monolayer MoS₂", "family": "amorphous insulators on monolayer channels", "design": {"channel": "MoS2", "host": "Hf", "guest": "B", "share": 0.3, "nitrogen": 0}, "what": "one periodic stack of amorphous Hf₀.₇B₀.₃O₁.₈₅ and monolayer MoS₂, with two interfaces", "formula": "Hf28Mo12B12H8O78S24", "method": "A stack is periodic, with one perfect trigonal prismatic sheet of 12 formula units between the two faces of a film of the insulator. The film was melted and quenched alone by the learned potential PET-MAD, with every mass set to 25 u, and four hydrogens on each face, which extra anions balance (two H₂O in an oxide). Restraints kept it within 21 Å, the anions apart, and each hydrogen on an anion near its face. That potential, with D3's dispersion, laid the sheet on the film and set the stack's height. Then r²SCAN+rVV10 relaxed its atoms for up to about eight steps at Γ, and r²SCAN at one other k-point lined up the sheet and the film's middle by the potentials at their atoms. The insulator's edges are medians over 6 cells of the glass alone, which PET-MAD quenched and r²SCAN relaxed. They are from PBE0 with 1/ε∞ of exact exchange, in one snapshot of PET-MAD's zero-point and 300 K vibrations. The sheet is cut from the 2H crystal, as r²SCAN+rVV10 relaxes that. Its edges are the free sheet's in HSE06, each moved as spin–orbit coupling moves r²SCAN's. The code is our DFT code, but for the crystal, the spin–orbit shifts and the glass's ε∞, which are VASP's.", "check_against_measurements": {"summary": "This method failed its check, against 20 barriers for holes by photoemission on MoS₂ and WS₂ of one or more layers. A change of insulator was 1.31 eV off (root mean square), where 0.5 was allowed and predicting no change gives 1.28. The values were 1.0 eV off, and the worst, one each of TiO₂ and ZnO, 2.5 eV. Three changes of channel on silica were 0.95 eV off, against 0.57. Six conduction edges by internal photoemission were from 0.4 eV too low to 1.4 eV too high. These figures are from before hydrogen was tethered to the anions in the melt. The channel's gap, which the barrier for electrons subtracts, is unchecked, as are the density, the permittivity and the bonds.", "properties": {}}, "caveats": ["The barriers rest on the dipoles of the film's faces, which the potential and the assumed amount of hydrogen set, and the standard errors leave that out. The potential feels no long-range field, and nothing keeps a film unpolarised. So a stack's barriers are for the film's middle, between faces whose own can differ by 2 eV. An insulator that is grown on a sheet may meet it quite differently, and its screening of the sheet's gap isn't included.", "A stack has a gap if r²SCAN gives it over 0.3 eV at its one k-point. The others are averaged in, and the mean is unsound if they are the majority.", "By our own rule, a cell is partly crystallised if its cations' strongest Bragg peak is over half a perfect crystal's. Glassy ones have 0.15 to 0.4 of it, and some lie between.", "The hybrid's gaps of these glasses can miss those of real films by about 2 eV either way. Silica's is 9.9 eV against a measured 8.9 (Afanas'ev and Stesmans, 2000).", "The quick quench leaves defects in some films, such as molecules of water, or silicon with under four anions."], "against_photoemission": "This very pair wasn't compared. In the check's HfO₂ on multilayer MoS₂, the barrier for holes is 0.19 eV above the median of 2 series of measurements (whose values span 0.2 eV). This design may miss by another amount.", "this_stack": {"electron_barrier_ev": 2.129, "hole_barrier_ev": 2.598, "r2scan_gap_at_one_k_point_ev": 2.135}, "mean_of_all_stacks": {"electron_barrier_ev": 2.389, "hole_barrier_ev": 2.337, "percent_with_a_gap": 100.0}, "partly_crystallised": false, "strongest_bragg_peak_of_the_cations": 0.284, "closest_pair_across_without_hydrogen": {"atoms": "S–O", "angstrom": 3.04}, "hydrogens_on_no_anion": 0, "oxygens_with_two_or_more_hydrogens": 0, "quench_ps": 14.1, "structure_from_learned_potential": {"lattice_angstrom": [[11.0, 0.0, 0.0], [-5.5, 9.526, 0.0], [0.0, 0.0, 25.649]], "sites_fractional": [["Mo", 0.1728, 0.6706, 0.0606], ["S", 0.836, 0.3348, 0.001], ["S", 0.8397, 0.3365, 0.1211], ["Mo", 0.3383, 0.0026, 0.0622], ["S", 0.0045, 0.6701, 0.0007], ["S", 0.0061, 0.6694, 0.1218], ["Mo", 0.1716, 0.1692, 0.0614], ["S", 0.8384, 0.8357, 0.0014], ["S", 0.8394, 0.8372, 0.1226], ["Mo", 0.3403, 0.5035, 0.0605], ["S", 0.005, 0.1681, 0.0005], ["S", 0.0057, 0.1709, 0.1218], ["Mo", 0.5056, 0.836, 0.0618], ["S", 0.1727, 0.5034, 0.9997], ["S", 0.1745, 0.5045, 0.1198], ["Mo", 0.505, 0.3358, 0.0619], ["S", 0.1722, 0.0024, 0.0013], ["S", 0.1715, 0.0034, 0.1224], ["Mo", 0.6721, 0.6701, 0.0623], ["S", 0.3391, 0.3352, 0.0006], ["S", 0.3378, 0.3369, 0.1219], ["Mo", 0.839, 0.0027, 0.0617], ["S", 0.5076, 0.671, 0.001], ["S", 0.5043, 0.6693, 0.1225], ["Mo", 0.6707, 0.1683, 0.0618], ["S", 0.3404, 0.8383, 0.0009], ["S", 0.3384, 0.8354, 0.1224], ["Mo", 0.8381, 0.5029, 0.0613], ["S", 0.5039, 0.1683, 0.0017], ["S", 0.5049, 0.1693, 0.123], ["Mo", 0.0052, 0.8364, 0.0618], ["S", 0.6714, 0.5041, 0.0017], ["S", 0.6722, 0.5028, 0.1227], ["Mo", 0.0057, 0.3359, 0.0604], ["S", 0.6721, 0.0024, 0.0012], ["S", 0.6723, 0.0026, 0.1224], ["O", 0.5475, 0.4323, 0.6033], ["O", 0.7863, 0.9388, 0.4255], ["O", 0.8131, 0.4721, 0.7856], ["O", 0.1645, 0.6805, 0.6362], ["O", 0.361, 0.3598, 0.2978], ["Hf", 0.3454, 0.3159, 0.5756], ["Hf", 0.4815, 0.8056, 0.2974], ["B", 0.0656, 0.2841, 0.3564], ["O", 0.6434, 0.059, 0.5273], ["Hf", 0.229, 0.8189, 0.6969], ["O", 0.799, 0.7417, 0.3231], ["B", 0.3926, 0.2279, 0.8052], ["O", 0.7215, 0.2877, 0.2372], ["O", 0.7659, 0.6047, 0.4031], ["O", 0.2862, 0.516, 0.6473], ["Hf", 0.8645, 0.5803, 0.7239], ["O", 0.2254, 0.6968, 0.4503], ["O", 0.5275, 0.2802, 0.7884], ["B", 0.0387, 0.9016, 0.6436], ["O", 0.605, 0.4748, 0.2757], ["O", 0.07, 0.7053, 0.7391], ["O", 0.24, 0.2404, 0.5057], ["O", 0.9604, 0.2048, 0.3905], ["Hf", 0.9158, 0.3679, 0.2761], ["O", 0.0412, 0.3877, 0.4853], ["O", 0.3595, 0.2681, 0.6737], ["O", 0.7419, 0.6287, 0.6331], ["O", 0.9864, 0.2637, 0.6923], ["Hf", 0.9346, 0.0764, 0.5851], ["O", 0.5333, 0.0381, 0.3659], ["O", 0.2288, 0.9379, 0.3772], ["O", 0.7245, 0.1798, 0.4388], ["O", 0.0617, 0.9886, 0.5484], ["O", 0.2977, 0.1362, 0.7688], ["Hf", 0.3778, 0.7042, 0.6045], ["Hf", 0.5726, 0.9705, 0.686], ["O", 0.4892, 0.9635, 0.2592], ["O", 0.1021, 0.8142, 0.5172], ["O", 0.6103, 0.3458, 0.8986], ["Hf", 0.7425, 0.8008, 0.6766], ["Hf", 0.3922, 0.6488, 0.4819], ["B", 0.9829, 0.1926, 0.7381], ["O", 0.3383, 0.7232, 0.3531], ["Hf", 0.5307, 0.1037, 0.5752], ["O", 0.9032, 0.4126, 0.8857], ["O", 0.8842, 0.1499, 0.7756], ["O", 0.006, 0.7994, 0.6046], ["O", 0.721, 0.2857, 0.5746], ["O", 0.9179, 0.5325, 0.303], ["Hf", 0.2068, 0.3166, 0.6853], ["O", 0.3736, 0.1445, 0.5593], ["O", 0.7509, 0.0487, 0.6353], ["O", 0.3693, 0.7279, 0.6966], ["O", 0.1551, 0.943, 0.6714], ["O", 0.5048, 0.8462, 0.4465], ["O", 0.9911, 0.5426, 0.5746], ["O", 0.1898, 0.2934, 0.3701], ["Hf", 0.4833, 0.2133, 0.7109], ["O", 0.8567, 0.4605, 0.4843], ["B", 0.6471, 0.4893, 0.6416], ["Hf", 0.7429, 0.066, 0.3793], ["O", 0.6986, 0.1598, 0.8171], ["O", 0.414, 0.996, 0.7206], ["O", 0.5163, 0.7754, 0.5442], ["O", 0.6596, 0.8807, 0.7231], ["Hf", 0.2284, 0.0451, 0.4966], ["Hf", 0.6922, 0.917, 0.4971], ["O", 0.6512, 0.321, 0.3528], ["O", 0.5102, 0.5938, 0.3703], ["B", 0.7341, 0.4681, 0.4942], ["O", 0.0779, 0.3823, 0.3215], ["Hf", 0.8332, 0.2616, 0.5129], ["Hf", 0.7532, 0.5316, 0.3318], ["Hf", 0.6295, 0.6456, 0.5598], ["O", 0.3916, 0.6117, 0.2742], ["Hf", 0.3246, 0.5102, 0.3429], ["B", 0.0308, 0.5731, 0.6241], ["O", 0.394, 0.0353, 0.4643], ["O", 0.7807, 0.868, 0.5587], ["O", 0.6103, 0.3526, 0.4767], ["O", 0.2986, 0.4903, 0.7351], ["Hf", 0.5558, 0.2154, 0.4189], ["Hf", 0.8159, 0.2648, 0.6449], ["O", 0.6152, 0.6986, 0.4748], ["O", 0.2507, 0.6236, 0.5409], ["O", 0.5817, 0.1651, 0.6506], ["O", 0.3556, 0.2631, 0.8508], ["Hf", 0.7331, 0.3433, 0.8445], ["O", 0.3755, 0.1866, 0.3841], ["Hf", 0.5735, 0.1494, 0.2921], ["O", 0.1544, 0.2321, 0.6098], ["O", 0.6573, 0.8763, 0.3376], ["B", 0.3235, 0.5834, 0.6974], ["O", 0.1003, 0.1805, 0.7438], ["Hf", 0.694, 0.7362, 0.396], ["O", 0.7799, 0.1763, 0.3108], ["Hf", 0.1323, 0.2833, 0.4515], ["O", 0.9024, 0.1108, 0.5075], ["O", 0.7113, 0.1677, 0.7245], ["O", 0.9329, 0.4884, 0.6628], ["O", 0.7406, 0.5727, 0.523], ["O", 0.2849, 0.4783, 0.4349], ["O", 0.9448, 0.9507, 0.6504], ["O", 0.9341, 0.2625, 0.5858], ["B", 0.763, 0.1568, 0.7733], ["Hf", 0.071, 0.593, 0.5039], ["B", 0.045, 0.8559, 0.5565], ["O", 0.416, 0.5075, 0.5418], ["O", 0.4395, 0.9126, 0.6177], ["O", 0.4554, 0.2256, 0.2661], ["B", 0.48, 0.3562, 0.2777], ["O", 0.5619, 0.7106, 0.6324], ["Hf", 0.3498, 0.8658, 0.408], ["O", 0.6555, 0.4211, 0.6858], ["O", 0.1553, 0.071, 0.4283], ["O", 0.803, 0.7177, 0.7303], ["B", 0.2512, 0.0659, 0.3926], ["O", 0.0362, 0.4054, 0.2161], ["H", 0.1363, 0.4444, 0.2175], ["H", 0.3011, 0.2684, 0.3133], ["H", 0.7786, 0.7795, 0.2928], ["H", 0.6913, 0.3393, 0.2156], ["H", 0.0013, 0.4559, 0.8784], ["H", 0.2561, 0.2199, 0.8564], ["H", 0.5161, 0.3294, 0.8954], ["H", 0.2057, 0.1321, 0.7639]]}, "structure_after_r2scan": {"lattice_angstrom": [[11.0, 0.0, 0.0], [-5.5, 9.526, 0.0], [0.0, 0.0, 25.649]], "sites_fractional": [["Mo", 0.2157, 0.6376, 0.0623], ["S", 0.8823, 0.3034, 0.0015], ["S", 0.881, 0.3022, 0.1228], ["Mo", 0.3821, 0.9706, 0.0625], ["S", 0.0486, 0.6369, 0.0014], ["S", 0.0489, 0.6379, 0.1229], ["Mo", 0.2158, 0.1376, 0.0626], ["S", 0.8819, 0.8039, 0.0016], ["S", 0.8827, 0.8043, 0.1234], ["Mo", 0.3833, 0.471, 0.0622], ["S", 0.049, 0.1374, 0.0016], ["S", 0.049, 0.1376, 0.1235], ["Mo", 0.5489, 0.8038, 0.0625], ["S", 0.2157, 0.4706, 0.0015], ["S", 0.2171, 0.471, 0.1226], ["Mo", 0.5492, 0.3038, 0.0624], ["S", 0.2158, 0.9711, 0.0015], ["S", 0.2154, 0.9706, 0.1233], ["Mo", 0.7158, 0.6373, 0.0627], ["S", 0.3826, 0.3038, 0.0016], ["S", 0.3829, 0.3044, 0.1234], ["Mo", 0.8823, 0.9708, 0.0625], ["S", 0.5499, 0.6377, 0.0015], ["S", 0.549, 0.6375, 0.1235], ["Mo", 0.715, 0.1368, 0.0622], ["S", 0.3825, 0.8044, 0.0016], ["S", 0.3819, 0.8037, 0.1234], ["Mo", 0.8823, 0.4701, 0.0624], ["S", 0.5485, 0.1372, 0.0014], ["S", 0.5487, 0.1367, 0.1233], ["Mo", 0.049, 0.8042, 0.0622], ["S", 0.7162, 0.4706, 0.0018], ["S", 0.7161, 0.4701, 0.1236], ["Mo", 0.0487, 0.3037, 0.0625], ["S", 0.7155, 0.9702, 0.0015], ["S", 0.7154, 0.9706, 0.1234], ["O", 0.5377, 0.4425, 0.602], ["O", 0.7757, 0.9486, 0.4255], ["O", 0.7914, 0.4813, 0.7827], ["O", 0.1509, 0.6868, 0.6349], ["O", 0.3588, 0.3704, 0.3018], ["Hf", 0.3327, 0.3257, 0.5771], ["Hf", 0.4717, 0.8134, 0.2967], ["B", 0.0569, 0.2914, 0.3573], ["O", 0.6342, 0.0676, 0.5275], ["Hf", 0.2148, 0.8248, 0.6955], ["O", 0.7916, 0.7519, 0.3245], ["B", 0.366, 0.2159, 0.8031], ["O", 0.7213, 0.3057, 0.2369], ["O", 0.7492, 0.6104, 0.4043], ["O", 0.2755, 0.5216, 0.6456], ["Hf", 0.8482, 0.591, 0.7217], ["O", 0.2177, 0.7054, 0.4494], ["O", 0.5025, 0.2746, 0.7875], ["B", 0.0264, 0.9088, 0.6422], ["O", 0.6, 0.4903, 0.2771], ["O", 0.0544, 0.7135, 0.7368], ["O", 0.2282, 0.2486, 0.5072], ["O", 0.9496, 0.2106, 0.3904], ["Hf", 0.9156, 0.387, 0.2757], ["O", 0.0281, 0.3947, 0.4847], ["O", 0.3462, 0.2782, 0.6707], ["O", 0.7318, 0.6352, 0.6348], ["O", 0.9703, 0.2742, 0.6916], ["Hf", 0.9232, 0.0859, 0.585], ["O", 0.5236, 0.0498, 0.3656], ["O", 0.2153, 0.9457, 0.3796], ["O", 0.7131, 0.1877, 0.4387], ["O", 0.0492, 0.9952, 0.5487], ["O", 0.2756, 0.1346, 0.7631], ["Hf", 0.3657, 0.7107, 0.6028], ["Hf", 0.5598, 0.9778, 0.6853], ["O", 0.486, 0.9753, 0.2593], ["O", 0.0934, 0.8235, 0.517], ["O", 0.5836, 0.3891, 0.8912], ["Hf", 0.7302, 0.8112, 0.6759], ["Hf", 0.3828, 0.6565, 0.4803], ["B", 0.9655, 0.2028, 0.7375], ["O", 0.3276, 0.7348, 0.3521], ["Hf", 0.517, 0.1108, 0.5736], ["O", 0.8646, 0.4355, 0.8903], ["O", 0.8692, 0.1666, 0.7757], ["O", 0.9922, 0.8044, 0.6039], ["O", 0.7058, 0.2935, 0.5734], ["O", 0.9137, 0.542, 0.3082], ["Hf", 0.1899, 0.322, 0.6851], ["O", 0.36, 0.1537, 0.5606], ["O", 0.7393, 0.0565, 0.6356], ["O", 0.3552, 0.7334, 0.6947], ["O", 0.1454, 0.9516, 0.6688], ["O", 0.4965, 0.8562, 0.4452], ["O", 0.9798, 0.5487, 0.5726], ["O", 0.1805, 0.2996, 0.3711], ["Hf", 0.4674, 0.218, 0.7089], ["O", 0.8456, 0.4689, 0.4833], ["B", 0.6342, 0.496, 0.6413], ["Hf", 0.7329, 0.0761, 0.3787], ["O", 0.6871, 0.182, 0.8178], ["O", 0.3995, 0.0017, 0.7189], ["O", 0.5046, 0.7838, 0.5431], ["O", 0.6459, 0.8882, 0.7227], ["Hf", 0.2185, 0.0545, 0.4979], ["Hf", 0.6822, 0.9268, 0.497], ["O", 0.6387, 0.3307, 0.3533], ["O", 0.4941, 0.6105, 0.3732], ["B", 0.7237, 0.4766, 0.494], ["O", 0.07, 0.39, 0.3224], ["Hf", 0.8213, 0.2711, 0.5124], ["Hf", 0.7465, 0.5413, 0.3335], ["Hf", 0.6187, 0.654, 0.5586], ["O", 0.3799, 0.6177, 0.2743], ["Hf", 0.3115, 0.5176, 0.3424], ["B", 0.0169, 0.5804, 0.6224], ["O", 0.3854, 0.0436, 0.4663], ["O", 0.7688, 0.8765, 0.559], ["O", 0.5992, 0.3596, 0.4774], ["O", 0.2809, 0.4965, 0.734], ["Hf", 0.545, 0.2244, 0.4189], ["Hf", 0.8008, 0.2742, 0.6441], ["O", 0.6058, 0.7083, 0.4752], ["O", 0.2399, 0.6299, 0.5394], ["O", 0.5673, 0.1713, 0.6489], ["O", 0.3221, 0.2358, 0.8499], ["Hf", 0.7055, 0.3617, 0.8436], ["O", 0.3621, 0.1945, 0.3864], ["Hf", 0.5715, 0.1625, 0.2908], ["O", 0.1376, 0.2389, 0.6097], ["O", 0.6475, 0.8866, 0.337], ["B", 0.3094, 0.5894, 0.6958], ["O", 0.0797, 0.1846, 0.7427], ["Hf", 0.6831, 0.7466, 0.396], ["O", 0.7746, 0.1913, 0.3112], ["Hf", 0.1188, 0.2866, 0.4523], ["O", 0.894, 0.1204, 0.5071], ["O", 0.6921, 0.1765, 0.7246], ["O", 0.9172, 0.4972, 0.6606], ["O", 0.7311, 0.5817, 0.5228], ["O", 0.2699, 0.4821, 0.4366], ["O", 0.9337, 0.9587, 0.6495], ["O", 0.9188, 0.2703, 0.5856], ["B", 0.7481, 0.1741, 0.7737], ["Hf", 0.0613, 0.5994, 0.5022], ["B", 0.0329, 0.8623, 0.5561], ["O", 0.4057, 0.5166, 0.5415], ["O", 0.4279, 0.9196, 0.6159], ["O", 0.4534, 0.2402, 0.2659], ["B", 0.4768, 0.3697, 0.2788], ["O", 0.5499, 0.7172, 0.6314], ["Hf", 0.3407, 0.8749, 0.4077], ["O", 0.6391, 0.4251, 0.6853], ["O", 0.1411, 0.0797, 0.43], ["O", 0.7915, 0.7313, 0.73], ["B", 0.2375, 0.0739, 0.3945], ["O", 0.0475, 0.456, 0.2191], ["H", 0.1468, 0.4973, 0.2137], ["H", 0.3037, 0.2807, 0.3193], ["H", 0.7772, 0.7937, 0.294], ["H", 0.6907, 0.3549, 0.2138], ["H", 0.9616, 0.462, 0.8903], ["H", 0.2223, 0.1821, 0.8553], ["H", 0.4875, 0.3667, 0.8899], ["H", 0.1835, 0.1302, 0.7601]]}, "definitions": "The barrier for holes is the channel's valence edge less the insulator's, and that for electrons is the insulator's conduction edge less the channel's. By our own rule, the glass's valence edge passes over one filled level for every 20 anions, which in oxides usually puts it 0.2 to 0.7 eV under the highest, and with nitrogen can put it further. Its conduction edge passes over up to as many empty levels that are spread over fewer than ten atoms.", "run_times": ["r²SCAN and HSE06 on the channel in our DFT code, 2 runs (3 to 12 atoms): 8 to 30 s each on 16 vCPUs (AMD EPYC, Intel Xeon).", "melt, quench and vibrations of the glass with PET-MAD, 6 runs (114 atoms): 2,538 to 2,713 s each on 4 vCPUs (AMD EPYC).", "r²SCAN relaxation of the glass in our DFT code, 6 runs (114 atoms): 170 to 969 s each on 16 vCPUs (AMD EPYC, Intel Xeon).", "levels of the glass in our DFT code, once with HSE06 and twice with dielectric-dependent PBE0, 6 runs (114 atoms): 505 to 909 s each on 16 vCPUs (AMD EPYC, Intel Xeon).", "melt and quench of the film with PET-MAD, 16 runs (126 atoms): 1,660 to 2,568 s each on 4 vCPUs (AMD EPYC).", "relaxation of the sheet on the film with PET-MAD and D3, 16 runs (162 atoms): 400 to 730 s each on 4 vCPUs (AMD EPYC).", "r²SCAN+rVV10 relaxation of the stack in our DFT code, 16 runs (162 atoms): 93 to 201 s each on 16 vCPUs (AMD EPYC, Intel Xeon)."]}